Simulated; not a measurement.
{"formula": "SiC", "space_group": "P3m1", "property": "Pockels effect", "method": {"name": "r²SCAN perturbation theory for χ⁽²⁾, the Raman tensors, the Born charges and the vibrations at Γ, in a clamped cell at 0 K and at low optical frequency", "program": "The DFT code for χ⁽²⁾, the Raman tensors and the refractive indices for the vibrations, the Born charges and the clamped permittivity for the crystal's structure, with our own scripts for combining those by Veithen, Gonze and Ghosez's formula", "known_error": "In our tests on ten bulk crystals with gaps over 1.5 eV in r²SCAN, a main entry was typically 16% from the measured one and 0.6 to 1.3 times it, but three or four times off against films of AlN and GaN, and other entries were rougher."}, "notes": ["r is in Voigt's notation, with x along a and z along c. Symmetry gives the entries that aren't listed, and all change sign in the inverted crystal.", "Each largest value is over all polarisations of the light and directions of the field. The field's sense, which isn't given, is the one that makes r positive, and its parts' signs follow that.", "A field E changes the refractive index n by −n³rE/2.", "The remaining notes are on the crystal's structure and ground state.", "The gap in r²SCAN is typically 20 to 30% too narrow, by our tests."], "structure": {"cell": {"a": 3.078, "c": 67.986}, "sites": [["Si", "1a", 0, 0, 0], ["Si", "1a", 0, 0, 0.0741], ["Si", "1a", 0, 0, 0.1482], ["Si", "1a", 0, 0, 0.2963], ["Si", "1a", 0, 0, 0.3704], ["Si", "1a", 0, 0, 0.5185], ["Si", "1a", 0, 0, 0.5926], ["Si", "1a", 0, 0, 0.7408], ["Si", "1a", 0, 0, 0.8519], ["Si", "1b", "1/3", "2/3", 0.0371], ["Si", "1b", "1/3", "2/3", 0.1852], ["Si", "1b", "1/3", "2/3", 0.2593], ["Si", "1b", "1/3", "2/3", 0.4074], ["Si", "1b", "1/3", "2/3", 0.4815], ["Si", "1b", "1/3", "2/3", 0.6296], ["Si", "1b", "1/3", "2/3", 0.7037], ["Si", "1b", "1/3", "2/3", 0.7778], ["Si", "1b", "1/3", "2/3", 0.926], ["Si", "1c", "2/3", "1/3", 0.1111], ["Si", "1c", "2/3", "1/3", 0.2222], ["Si", "1c", "2/3", "1/3", 0.3333], ["Si", "1c", "2/3", "1/3", 0.4445], ["Si", "1c", "2/3", "1/3", 0.5556], ["Si", "1c", "2/3", "1/3", 0.6667], ["Si", "1c", "2/3", "1/3", 0.8148], ["Si", "1c", "2/3", "1/3", 0.8889], ["Si", "1c", "2/3", "1/3", 0.963], ["C", "1a", 0, 0, 0.0278], ["C", "1a", 0, 0, 0.1019], ["C", "1a", 0, 0, 0.176], ["C", "1a", 0, 0, 0.3241], ["C", "1a", 0, 0, 0.3982], ["C", "1a", 0, 0, 0.5463], ["C", "1a", 0, 0, 0.6204], ["C", "1a", 0, 0, 0.7686], ["C", "1a", 0, 0, 0.8797], ["C", "1b", "1/3", "2/3", 0.0649], ["C", "1b", "1/3", "2/3", 0.213], ["C", "1b", "1/3", "2/3", 0.2871], ["C", "1b", "1/3", "2/3", 0.4352], ["C", "1b", "1/3", "2/3", 0.5093], ["C", "1b", "1/3", "2/3", 0.6574], ["C", "1b", "1/3", "2/3", 0.7315], ["C", "1b", "1/3", "2/3", 0.8056], ["C", "1b", "1/3", "2/3", 0.9538], ["C", "1c", "2/3", "1/3", 0.139], ["C", "1c", "2/3", "1/3", 0.2501], ["C", "1c", "2/3", "1/3", 0.3612], ["C", "1c", "2/3", "1/3", 0.4723], ["C", "1c", "2/3", "1/3", 0.5834], ["C", "1c", "2/3", "1/3", 0.6945], ["C", "1c", "2/3", "1/3", 0.8426], ["C", "1c", "2/3", "1/3", 0.9167], ["C", "1c", "2/3", "1/3", 0.9908]], "relaxed_in": "r²SCAN", "starting_structure": "a calculated one from the Materials Project"}, "values": {"largest_r_pm_per_V": 0.33, "largest_n3r_pm_per_V": 5.65, "largest_n3r_over_the_permittivity_along_the_field_pm_per_V": 0.57, "of_the_largest_r": {"light_polarised": "at θ = 60° from z and φ = −30° from x", "field": "at θ = 62° from z and φ = −30° from x", "electrons_part_pm_per_V": 0.55, "ions_part_pm_per_V": -0.22, "clamped_permittivity_along_the_field": 9.88, "vibrations_that_give_most": [{"frequency_cm-1": 800, "part_pm_per_V": -0.19, "kinetic_energy": "70% on C and 30% on Si"}]}, "r_pm_per_V": {"r51": 0.29, "r13": 0.29, "r33": -0.24, "r22": 0.05}, "electrons_parts_pm_per_V": {"r51": 0.53, "r13": 0.55, "r33": -0.91, "r22": 0.09}, "ions_parts_pm_per_V": {"r51": -0.24, "r13": -0.26, "r33": 0.68, "r22": -0.04}, "refractive_indices_for_light_polarised": {"across c": 2.562, "along c": 2.603}}, "measured": ["Measured on SiC (6-layer polytype, P63mc): refractive index 2.65 (at 589.3 nm, in the basal plane).", "Measured on SiC (α, P63mc): refractive index 2.697 (along c, 298 K).", "Measured on SiC (moissanite, hexagonal, Z = 6, P63mc): refractive index 2.654 (at 589 nm, in the basal plane).", "Measured on SiC (6H, P63mc): refractive index 2.68 (at 620 nm, along c, 293 K).", "Measured on SiC (phase not stated): refractive index 2.57 (at 2000 nm, in the basal plane).", "Measured on SiC (phase not stated): refractive index 2.691 (at 589 nm, along c)."], "ground_state": {"method": "r²SCAN", "program": "dft", "energy_above_hull_meV_per_atom": 0, "magnetic_order": "none"}, "notes_on_the_results": {"notes": ["The electrons' response keeps r²SCAN's own gap, which is about 2.7 eV on its k-mesh, though a mesh can miss the band edges. The cell is clamped, as above its acoustic resonances, so the part that a piezoelectric strain adds is left out.", "The product n³r is largest for about the same light and field as r.", "The ratio of n³r to the clamped permittivity along the field is largest for about the same light and field as n³r. That permittivity is 9.82.", "The structure was relaxed with older ones. The vibrations and the Born charges have the older ones too."]}, "run_times": {"this_property": ["r²SCAN DFPT Γ-point phonons, permittivity and Born charges with their ground state (54 atoms, 64 k-points, further k-points of its own for the field's response): 4.0 min on 16 vCPUs (AMD EPYC).", "r²SCAN DFPT Raman tensors and χ⁽²⁾ with their ground state (54 atoms, 25 k-points, further k-points of its own for the field's response): 9.6 min on 16 vCPUs (Intel Xeon).", "Together these used 3.6 vCPU-hours."]}}